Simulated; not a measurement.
{"fragment": "RuI3", "formula": "RuI3", "face": "CsCl-type RuSi(110)", "about": "Part of a network of reactions for the thermal atomic layer deposition of RuSi on itself. The slab was cut from the crystal at rev-vdW-DF2's lattice (a = 2.931 Å), and is 6.3 Å thick, with its lowest 50% of atoms held and Ru and Si outermost. In rev-vdW-DF2 it had the lowest surface energy of 8 endings of 5 low-index faces that aren't polar, each in its smallest cell, at chemical potentials midway between those of the film's equilibria with its two neighbouring solids. In rev-vdW-DF2's tests of this slab with Cl, CO and an adatom, a finer k-mesh than the energies' moved an energy of adsorption by up to 0.03 eV (1.5%), a wider cell (where the site was the same) by 0.02 eV (1.1%), and more held layers by 0.04 eV (2.2%), where the percentages are of those energies' mean size. The film is taken to be this form of the crystal, though it may grow in another, or be amorphous.", "method": "Plane-wave PAW DFT. rev-vdW-DF2 made the structures and vibrations, from starts that learned potentials proposed, and r²SCAN+rVV10, optB88-vdW and RPBE are single points on those structures. optB88-vdW is close kin to rev-vdW-DF2, so their agreement shows little, and RPBE has no dispersion, so it binds large fragments too weakly. A star marks what is adsorbed. Each fragment is alone in its cell on a clean face, where a film that grows is crowded and rough. Energies are electronic, with no zero-point energy unless they say so. The slab is Ru32Si32, with its lowest 32 atoms held, in a cell of 0.97 nm² by 22.5 Å, with a dipole correction. Its k-mesh is 2×2 shifted for structures and 3×3 for energies, which are extrapolated from a Gaussian smearing of 0.2 eV. Each energy had a search for lower electronic states. rev-vdW-DF2's also tested for a magnet, and the other methods have spin only where it found one. Free molecules and solids were relaxed in rev-vdW-DF2 too, in cells and meshes of their own, and each method has one cutoff for them and the slab. Atoms count as bonded within 1.22 times the sum of their covalent radii plus 0.1 Å, and hollows of different stacking aren't told apart. Wavenumbers are with the slab held still, so by the reduced mass the stretch of a bond to one of its atoms is too low, by up to about half where that atom is much the lighter.", "search": "The learned potential PET-MAD relaxed 112 starts, which were made by docking it at random sites. It then tried 64 changes to the lowest. Another learned potential relaxed 144 more starts. DFT relaxed 3 of the proposed structures.", "known_errors": ["Against 9 binding energies of H, O and small molecules on Ru, Rh and Ir, derived from measurements, the mean absolute error was 0.33 eV (29% of the mean size) in rev-vdW-DF2, 0.49 (43%) in r²SCAN+rVV10, 0.33 (29%) in optB88-vdW and 0.29 (25%) in RPBE. In rev-vdW-DF2, all of them were too strong. RPBE's error is mostly that of NH₃ and two alkanes, which it binds too weakly or not at all. In rev-vdW-DF2, 7 differences between them of over 0.2 eV (0.61 on average) were 25% off, and 100% had the right sign. So rev-vdW-DF2 missed our pass mark (0.2 eV and 25%, with differences under 50% off and 85% right in sign). Trends between faces are barely tested. No measured case had a halogen, a precursor or a large ligand, or was on Mo or a compound.", "In all 26 whole reactions that were checked against tabulated enthalpies (of metal halides, carbonyls and RuO₄), all four methods put the way from the gaseous precursor to the film too far uphill, by a mean 1.6 to 1.9 eV a molecule (47% to 57% of the mean size). Their spread doesn't show this error, and how it's shared among the steps is unknown.", "A random 75 early fragments were searched again, about three times as hard and from another seed. In rev-vdW-DF2 that found a state over 0.1 eV lower (3% of a mean formation energy) in 6 of them, by at most 0.8 eV. The larger ones among them had had about 50 to 65 starts on PET-MAD, where later ones have 112."], "first_starts_that_became_something_else_on_PET-MAD": {"RuI2* + I*": 5}, "adsorption_energy_eV": {"reaction": "RuI3(g) → RuI3*", "unpaired_electrons_in_the_gas": 3, "rev-vdW-DF2": -5.49, "r²SCAN+rVV10": -5.46, "optB88-vdW": -5.23, "RPBE": -3.4, "range": "2.09 eV, 43% of their mean size (0.26 eV without RPBE)", "signs": "agree"}, "formation_energy_eV": {"reaction": "Ru(solid) + 3 HI(g) → RuI3* + 1.5 H2(g)", "rev-vdW-DF2": -3.8, "r²SCAN+rVV10": -4.16, "optB88-vdW": -3.82, "RPBE": -2.23, "range": "1.93 eV, 55% of their mean size (0.36 eV without RPBE)", "signs": "agree"}, "desorption": {"about": "Whole, by detailed balance with an ideal gas, assuming that every collision sticks with no barrier, on 15 sites a nm². It may react sooner. The adsorbate's atoms vibrate harmonically on a rigid slab, with imaginary modes and those under 50 cm⁻¹ raised to that, which understates the entropy of what is loosely bound.", "°C": [200, 300, 400], "rev-vdW-DF2_zero_point_change_on_adsorbing_eV": 0.03, "free_energy_of_adsorption_at_10_Pa_eV": {"rev-vdW-DF2": [-3.92, -3.6, -3.29], "r²SCAN+rVV10": [-3.89, -3.57, -3.26], "optB88-vdW": [-3.65, -3.34, -3.03], "RPBE": [-1.83, -1.51, -1.2]}, "log10_rate_constant_per_s": {"rev-vdW-DF2": [-38.2, -28.2, -21.2], "r²SCAN+rVV10": [-37.8, -27.9, -20.9], "optB88-vdW": [-35.4, -25.9, -19.2], "RPBE": [-15.9, -9.8, -5.5], "range": [22.3, 18.4, 15.7], "range_without_RPBE": [2.8, 2.3, 2.0]}}, "in_rev-vdW-DF2": {"bonded": "Ru to 2 Ru and 2 Si; I to 2 Ru (×2); I to 1 Ru", "bonds_to_the_slab_Å": {"Ru1–Si(s)": [2.31, 2.36], "Ru1–Ru(s)": [2.85, 2.88], "I2–Ru(s)": [2.84, 2.9], "I3–Ru(s)": [2.82], "I4–Ru(s)": [2.8, 3.23]}, "own_bonds_Å": {"Ru1–I2": 2.66, "Ru1–I3": 2.8, "Ru1–I4": 2.71}, "bader_charge_e": -0.87, "bader_charges_e": {"Ru1": -0.37, "I2": -0.13, "I3": -0.2, "I4": -0.17}, "work_function_eV": {"clean": 5.14, "with_it": 4.81}, "d_band_centre_of_the_bonded_atoms_when_clean_eV": -1.33, "largest_move_of_a_slab_atom_Å": 0.17, "wavenumbers_cm-1": "31 43 53 66 78 91 97 101 112 156 188 206", "poses_and_their_eV_above_it_on_the_structures_mesh": [["Ru to 2 Ru and 2 Si; I to 2 Ru (×2); I to 1 Ru", 0.0], ["Ru to 2 Ru and 2 Si; I to 1 Ru; I to 2 Ru (×2)", 0.0], ["Ru to 2 Ru and 2 Si; I to 1 Ru (×2); I to 2 Ru", 0.04]], "structure_Å": "Ru1 0.00 0.00 1.73; I2 -0.97 2.38 2.41; I3 2.56 0.72 2.61; I4 0.37 -2.58 2.49; Si(s) 0.86 1.11 -0.11; Si(s) -0.99 -1.24 -0.02; Ru(s) -1.83 1.26 -0.05; Ru(s) 1.71 -1.32 -0.17; Ru(s) -0.07 3.51 -0.11; Ru(s) 3.35 1.12 -0.07; Ru(s) -0.01 -3.63 -0.08"}, "run_times": ["a search for a fragment's poses with the learned potential PET-MAD (68 atoms): 474 s on 16 vCPUs (AMD EPYC).", "relaxations with a learned potential, and not DFT (68 atoms): 15 s on one shared H100.", "rev-vdW-DF2 relaxation of a slab, 4 runs (64 to 68 atoms): 22 to 322 s each on 16 vCPUs (AMD EPYC, Intel Xeon).", "rev-vdW-DF2 single point on a slab, with a search for lower electronic states, 4 runs (64 to 68 atoms): 13 to 247 s each on 16 vCPUs (AMD EPYC).", "r²SCAN+rVV10 single point on a slab, with a search for lower electronic states, 2 runs (64 to 68 atoms): 57 to 77 s each on 16 vCPUs (AMD EPYC).", "optB88-vdW single point on a slab, with a search for lower electronic states, 2 runs (64 to 68 atoms): 25 to 38 s each on 16 vCPUs (AMD EPYC).", "RPBE single point on a slab, with a search for lower electronic states, 2 runs (64 to 68 atoms): 15 to 27 s each on 16 vCPUs (AMD EPYC).", "rev-vdW-DF2 force constants of an adsorbate by finite differences in the DFT code (68 atoms): 160 s on 16 vCPUs (AMD EPYC)."]}